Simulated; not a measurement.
{"formula": "Hf3TiRu4", "space_group": "Pmmm", "property": "Bader charges", "method": {"name": "r²SCAN, with Bader's analysis of the density", "program": "our DFT code", "known_error": "In our tests on over 100 crystals, our DFT code's and VASP's mean charges of an element differed by 0.01 e in the median, and by about 0.3 e at most, in perchlorates, where our DFT code's match a calculation with all the electrons."}, "notes": ["Sites are numbered by element in the order of the structure's list, and are given only where an element's atoms differ by 0.05 e or more.", "A Bader charge is not an oxidation state: in a salt it's usually smaller, and in an alloy it also counts how the atoms share the space.", "Our own script averages the atoms' charges, and gives any maximum of the density on a bond between two like atoms of a non-metal or metalloid to those atoms.", "Electrons between the atoms, as in an electride, count as an atom's unless the density has a maximum there.", "The values leave out spin–orbit coupling."], "structure": {"cell": {"a": 3.198, "b": 4.517, "c": 9.014}, "sites": [["Hf", "1a", 0, 0, 0], ["Hf", "2r", 0, 0.5, 0.255], ["Ti", "1c", 0, 0, 0.5], ["Ru", "1f", 0.5, 0.5, 0], ["Ru", "1h", 0.5, 0.5, 0.5], ["Ru", "2s", 0.5, 0, 0.2573]], "relaxed_in": "r²SCAN", "starting_structure": "a calculated one from the Alexandria database"}, "values": {"mean_charges_e": {"Hf": 1.57, "Ti": 1.46, "Ru": -1.54}, "charges_of_unlike_sites_e": {"Ru1": -1.58, "Ru2": -1.51, "Ru3": -1.54}, "mean_basin_volumes_Å3": {"Hf": 12.6, "Ti": 9.7, "Ru": 20.7}}, "ground_state": {"method": "r²SCAN", "program": "our DFT code", "energy_above_hull_meV_per_atom": 25, "magnetic_order": "none"}, "run_times": {"this_property": ["Our DFT code, r²SCAN single point with Bader charges (8 atoms, 640 k-points): 44 s on 4 vCPUs (AMD EPYC)."]}}